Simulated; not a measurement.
{"formula": "Ag2SeBr5", "space_group": "Cmcm", "property": "relaxed structure and formation energy", "method": {"name": "r²SCAN+rVV10", "program": "dft"}, "notes": ["The hull is built from a list of measured and predicted phases of these elements, in the same method. Most of those were relaxed by a learned potential and then loosely by DFT, which in a few left the potential's cell as it was.", "In our tests the cohesive energies of 22 transition metals missed by 0.4 eV per atom on average, and a compound carries its elements' errors in proportion.", "The states at the Fermi level are averaged over about 0.1 eV.", "A label such as Br1 counts that element's sites, in the structure's order.", "The formation energy is relative to fcc Ag, trigonal Se and solid Br₂."], "caution": "Some of these results are doubtful; see the notes after them.", "values": {"formation_energy_eV_per_atom": -0.225, "energy_above_hull_meV_per_atom": 67, "cohesive_energy_eV_per_atom": 2.28, "band_gap_eV": 0.0, "states_at_fermi_level_per_eV_per_atom": 0.06, "unenhanced_sommerfeld_coefficient_mJ_per_K2_per_mol_of_atoms": 0.15, "density_g_per_cm3": 5.1, "volume_Å3_per_atom": 28.25, "magnetic_order": "none", "dimensions_of_bonding": 3, "is_polar": false, "nearest_neighbours_Å": {"Se–Br": 2.49, "Ag–Br": 2.72}, "neighbours": {"Ag": "6 Br at 2.72 to 3.04 Å [AgBr₆ octahedron, uneven bonds, angles 69 to 106°]", "Se": "6 Br (2 at 2.49, 2 at 2.71 and 2 at 2.90 Å) [SeBr₆ octahedron, uneven bonds, angles 86 to 96°]", "Br1": "2 Ag at 2.72 Å and 2 Se at 2.90 Å", "Br2": "1 Se at 2.49 Å and 2 Ag at 2.77 and 3.04 Å", "Br3": "1 Se at 2.71 Å and 3 Ag (1 at 2.85 and 2 at 2.96 Å)"}, "shortest_distances_of_other_pairs_Å": {"Ag–Ag": 3.65}, "lowest_mixture_of_other_formulas": [{"formula": "Ag5Br6", "space_group": "C2/m", "share_of_atoms": 0.55, "formation_energy_eV_per_atom": -0.418, "structure_is_from": "Alexandria"}, {"formula": "SeBr4", "space_group": "C2/c", "share_of_atoms": 0.406, "formation_energy_eV_per_atom": -0.154, "structure_is_by_analogy": true}, {"formula": "Se", "share_of_atoms": 0.044}], "energy_above_that_mixture_meV_per_atom": 67}, "structure": {"cell": {"a": 5.789, "b": 12.212, "c": 12.787}, "sites": [["Ag", "8f", 0, 0.1859, 0.0614], ["Se", "4c", 0, 0.7946, 0.25], ["Br", "4c", 0, 0.2882, 0.25], ["Br", "8f", 0, 0.0564, 0.6169], ["Br", "8f", 0, 0.3538, 0.5928]], "relaxed_in": "r²SCAN+rVV10", "before_relaxation": {"source": "a calculated one from the Alexandria database", "space_group": "Cmcm", "cell": {"a": 5.932, "b": 13.405, "c": 12.985}, "sites": [["Ag", "8f", 0, 0.1217, 0.0968], ["Se", "4c", 0, 0.7669, 0.25], ["Br", "4c", 0, 0.2606, 0.25], ["Br", "8f", 0, 0.0867, 0.6092], ["Br", "8f", 0, 0.3628, 0.6069]]}}, "notes_on_the_results": {"notes": ["DFT reaches this structure both by itself and after a learned potential has taken the relaxation's first steps. No distortion of lower symmetry was looked for, except any that an order of spins or orbitals brings, so the crystal may be unstable against one.", "The crystal's relaxation moved far from the starting structure.", "Through its 6 Br, Ag shares edges with 3 Ag and 3 Se, and corners with 3 Ag (Ag–Br–Ag 125 to 155°) and 1 Se. Through its 6 Br, Se shares edges with 6 Ag, and corners with 2 Ag and 2 Se (Se–Br–Se 177°).", "No lower state came from starting with parallel or opposed spins.", "In our runs, under 1% of the halogen-rich crystals that began from a measured structure were metals without moments. So the real crystal may distort, split its valences or take moments, and have a gap, though HSE06 seldom opened one in such a metal's own structure."], "on_the_method": {"known_error": "On compounds with a large volume per atom in our tests, it missed measured formation enthalpies by 0.06 eV per atom and volumes by 1.7% on average. Its competing phases and elements may have used any of our builds. Put on one zero, their energies agreed within 0.13 meV per atom in nine of ten, but about one magnetic run in fifty ended in another state."}}, "run_times": {"relaxation_and_ground_state": ["The learned potential PET-MAD, first guess at the structure, which DFT may not use (16 atoms): 20 s on 4 vCPUs (AMD EPYC).", "r²SCAN+rVV10 single point, 3 runs (16 atoms): from 16 s (48 k-points, light settings) to 39 s (24 k-points, spin-polarised) on 4 vCPUs (Intel Xeon), summing to 89 s.", "r²SCAN+rVV10 single point, 10 runs: from 7 s (16 atoms, 108 k-points, light settings) to 30 s (32 atoms, 54 k-points, spin-polarised, light settings) on 16 vCPUs, summing to 2.3 min.", "r²SCAN+rVV10 relaxation, 6 runs (16 atoms): from 16 s (48 k-points, spin-polarised, 4 steps) to 33 s (40 k-points, spin-polarised, 11 steps) on 16 vCPUs (Intel Xeon), summing to 2.5 min.", "r²SCAN+rVV10 single point with band energies (16 atoms, 147 k-points, bands at 134 k-points): 20 s on 16 vCPUs (Intel Xeon).", "Together these used 89 vCPU-minutes."]}}